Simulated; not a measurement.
{"formula": "LuBiCd2O6", "space_group": "R-3", "property": "relaxed structure and formation energy", "method": {"name": "r²SCAN", "program": "dft", "known_error": "On oxides and halides in our tests, it missed measured formation enthalpies by 0.07 eV per atom and volumes by 1% on average. Its competing phases and elements may have used any of our builds. Put on one zero, their energies agreed within 0.13 meV per atom in nine of ten, but about one magnetic run in fifty ended in another state."}, "notes": ["A learned potential took the relaxation's first steps, and DFT finished it. No distortion of lower symmetry was looked for, except any that an order of spins or orbitals brings, so the crystal may be unstable against one.", "The values with spin–orbit coupling rest on a further run, with no atom moved. All the others leave it out. In our tests on four compounds of Pb, formation energies lay 0.12 eV per atom below measured enthalpies on average without the coupling, and 0.03 below with it.", "The hull is built from a list of measured and predicted phases of these elements, in the same method. Most of those were relaxed by a learned potential and then loosely by DFT, which in a few left the potential's cell as it was.", "Without spin–orbit coupling, which lowers free atoms of Tl, Pb, Bi and Po, the cohesive energy is too high.", "The gap of an oxide of Zn, Cd, In or tetravalent Sn in r²SCAN is often half the real one.", "With spin–orbit coupling a gap in r²SCAN is usually too narrow, so it needn't be nearer the real one than the gap without."], "caution": "Some of these results are doubtful; see the notes after them.", "values": {"formation_energy_eV_per_atom": -1.808, "energy_above_hull_meV_per_atom": 14, "cohesive_energy_eV_per_atom": 4.39, "band_gap_eV": 1.55, "gap_is_direct": true, "least_direct_gap_eV": 1.55, "density_g_per_cm3": 8.59, "volume_Å3_per_atom": 13.62, "magnetic_order": "none", "formation_energy_with_spin_orbit_eV_per_atom": -1.758, "band_gap_with_spin_orbit_eV": 1.45, "least_direct_gap_with_spin_orbit_eV": 1.56, "dimensions_of_bonding": 3, "is_polar": false, "nearest_neighbours_Å": {"Bi–O": 2.1, "Cd–O": 2.19, "Lu–O": 2.21}, "neighbours": {"Lu": "6 O at 2.21 Å [LuO₆ octahedron, angles 86 to 94°]", "Bi": "6 O at 2.10 Å [BiO₆ octahedron]", "Cd": "6 O (3 at 2.19 and 3 at 2.68 Å)", "O": "1 Bi at 2.10 Å, 2 Cd at 2.19 and 2.68 Å and 1 Lu at 2.21 Å"}, "shortest_distances_of_other_pairs_Å": {"Bi–Cd": 3.33, "Lu–Cd": 3.42, "Cd–Cd": 3.76}, "lowest_mixture_of_other_formulas": [{"formula": "Bi2Cd4O9", "space_group": "P-3c1", "share_of_atoms": 0.75, "formation_energy_eV_per_atom": -1.134, "structure_is_from": "Alexandria"}, {"formula": "Lu2O3", "space_group": "Ia-3", "share_of_atoms": 0.25, "formation_energy_eV_per_atom": -3.86, "structure_is_from": "the Materials Project"}], "energy_above_that_mixture_meV_per_atom": 7}, "structure": {"cell": {"a": 5.702, "c": 14.516}, "sites": [["Lu", "3a", 0, 0, 0], ["Bi", "3b", 0, 0, 0.5], ["Cd", "6c", 0, 0, 0.2706], ["O", "18f", 0.0196, 0.3909, 0.2527]], "relaxed_in": "r²SCAN", "before_relaxation": {"source": "a calculated one, made by putting other elements into a structure from the Materials Project or the Crystallography Open Database and relaxing it with the learned potential PET-OMat", "space_group": "R-3", "cell": {"a": 5.756, "c": 14.743}, "sites": [["Lu", "3a", 0, 0, 0], ["Bi", "3b", 0, 0, 0.5], ["Cd", "6c", 0, 0, 0.2727], ["O", "18f", 0.0166, 0.3905, 0.2535]]}}, "notes_on_the_results": {"notes": ["Through its 6 O, Lu shares edges with 6 Cd, and corners with 6 Bi. Through its 6 O, Bi shares faces with 2 Cd, and corners with 6 Lu and 6 Cd. Through its 6 O, Cd shares a face with 1 Bi, edges with 3 Lu and 3 Cd, and corners with 3 Bi.", "The formation energy is relative to hcp Lu (ferromagnetic in r²SCAN, unlike the real metal; the moments lower that metal by about 25 meV per Lu atom), rhombohedral Bi, hcp Cd and O₂ molecules.", "The crystal lies 14 meV per atom above another structure of this formula, one built by analogy with a form of Ca₂LuBiO₆, in space group P2_1/c. That structure has a formation energy of −1.822 eV per atom and 13.2 Å³ per atom, and is listed with 20 atoms in its primitive cell. On its own mesh of k-points, that structure's gap is 1.6 eV in r²SCAN.", "No moments survive from a start with parallel spins.", "The band gap is direct, at Γ."]}, "run_times": {"relaxation_and_ground_state": ["r²SCAN single point, 3 runs (10 atoms): from 5 s (50 k-points) to 27 s (7×7×7 k-mesh) on 4 vCPUs (Intel Xeon), summing to 47 s.", "r²SCAN relaxation (10 atoms, 4×4×4 k-mesh, 4 steps): 4 s on 16 vCPUs (AMD EPYC).", "r²SCAN single point with band energies, 2 runs (10 atoms, 4×4×4 k-mesh): 7 s (bands at 25 k-points) and 13 s (bands at 88 k-points) on 4 vCPUs (Intel Xeon 6975P-C).", "r²SCAN+SOC single point with band energies (10 atoms, 50 k-points, bands at 7 k-points): 8 s on 4 vCPUs (AMD EPYC 9R45).", "r²SCAN+SOC single point with band energies (10 atoms, 50 k-points, with a search for the band edges over many further k-points): 10 s on 16 vCPUs (Intel Xeon).", "Together these used 8.7 vCPU-minutes."]}}